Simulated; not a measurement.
{"material": "amorphous SiO₂/largely crystalline HfO₂ with an oxide layer of 75% Be and 25% Sc", "family": "dipole layers between amorphous silica and largely crystalline hafnia", "design": {"dopant": "Sc", "codopant": "Be", "share": 75}, "added_cations_1e14_per_cm2": {"Be": 5.44, "Sc": 1.81}, "method": "Learned potentials made this structure. NEP89 quenched the two films, and PET-MAD relaxed them, and then, with every mass set to 25 u, melted the middle of the stack at 5000 K, held it at 3200 K for 4.5 ps, cooled it to 1400 K in 9 ps and then to 100 K, and relaxed it. r²SCAN at 500 eV (PAW, Γ point, dipole correction) then relaxed it for up to 12 steps, towards 0.12 eV/Å. Atoms tagged 0 stayed where the potentials put them, and those tagged 2 moved as one body. The undoped stacks' and crystalline oxides' values were calculated beforehand in the DFT code, with the same PAW files. A threshold shift is the vacuum step of a blank, which is the same stack with a layer of HfO₂, less this stack's.", "check_against_measurements": "This method missed its check: for six elements, differences between mean shifts were 0.32 V off, where 0.25 was allowed and predicting no change gives 0.44. That supports a large change's direction, and not its size. The other quantities are unchecked. No measured shift was compared for Be. Measured with Sc alone, in other stacks: −0.05 V for a whole film of its oxide, with fixed charge taken out (Adachi et al., ECS Transactions 11(4), 157, 2007).", "limits": "There is no silicon channel, gate metal or fixed charge, and the layer was put at the interface by hand. The potentials have no explicit long-range electrostatics. PET-MAD's energies favour large dipoles more than r²SCAN's do, so it probably exaggerates differences between layers. The slab's free faces can set its gap. The melt's height is fixed by an assumed volume for each oxide, which the added thickness mostly repeats.", "note": "This is one small glass. Its step scatters from glass to glass by 0.6 to 1.2 V, depending on the layer, so only the mean of many is a prediction. A state's shares are as the DFT code divides it among the atoms, and another division would give other shares.", "zero_of_the_shifts": "The blank only adds HfO₂ to HfO₂, which should shift nothing, yet its vacuum step lies 0.26 ± 0.05 V from that of the stack with no layer, for an unknown cause. So the zero of these shifts is unsure by about that much, and those from the blank were mostly more negative than the measured ones.", "threshold_shift_of_all_cells_V": {"mean": 0.051, "standard_error": 0.065, "cells": 128, "mean_from_the_stack_with_no_layer": 0.316}, "r2SCAN": {"vacuum_step_hafnia_less_silica_eV": -0.286, "slab_gap_eV": 3.416, "highest_filled_state_shares": {"O": 0.96, "Si": 0.0, "Hf": 0.04, "Sc": 0.0, "Be": 0.0}, "lowest_empty_state_shares": {"O": 0.22, "Si": 0.01, "Hf": 0.07, "Sc": 0.7, "Be": 0.0}, "threshold_shift_V": -0.769, "largest_force_left_eV_per_angstrom": 0.11, "dopants": {"Be": {"effective_coordination_number": 3.41, "oxygen_bond_angstrom": 1.608, "share_of_its_oxygens_on_Si": 0.4, "share_of_its_oxygens_on_Hf": 0.67}, "Sc": {"effective_coordination_number": 5.01, "oxygen_bond_angstrom": 2.087, "share_of_its_oxygens_on_Si": 0.45, "share_of_its_oxygens_on_Hf": 0.64}}, "Si_O_Si_bridges": 43, "oxygens_on_one_Si": 10, "O_O_bonds": 0}, "structure_from_the_learned_potentials": {"cell_angstrom": [10.5, 10.5, 28.0], "elements": "O Si O O O Si Si Si Si O O Si O O Si O O Si O O O Si O O O O O Si Si Si O O O O O Si O Si O Si O O O Si Si O O O Si Si O O Si O Si O O O O O O Si O O Si O O O O O O Si Hf O O Hf O Hf O Hf O O Hf O Hf O O O O O Hf Hf Hf O O Hf O O O Hf O Hf O Hf O O O O Hf Hf Hf Hf O Hf O O O Hf O O O O O Hf O Hf O O O O Hf O O O O Hf O O O O O Hf O O Sc O O O Be O O Be Sc Be O Be Be O O O Be", "tags": "00010110100001111010110111100011010001011100000110011110100001100101011122221121112222111111222122112222111122111222211221212211111221112122221111111111111111111", "positions_angstrom": [[9.705, 2.914, 5.361], [5.353, 4.503, 6.772], [2.316, 9.972, 5.886], [6.178, 3.464, 10.672], [0.91, 6.389, 7.702], [5.913, 3.172, 12.252], [5.847, 8.865, 10.852], [0.956, 6.766, 6.103], [2.904, 8.396, 10.626], [6.154, 0.969, 7.968], [7.594, 1.298, 5.799], [10.492, 2.656, 8.512], [0.578, 3.699, 7.416], [7.302, 8.328, 10.35], [3.417, 1.981, 11.146], [1.831, 7.28, 10.163], [2.432, 9.729, 9.85], [9.18, 1.547, 6.138], [5.628, 10.311, 10.171], [6.654, 5.392, 6.393], [9.984, 3.537, 9.79], [2.384, 10.134, 12.795], [1.204, 1.643, 8.89], [0.849, 10.114, 13.236], [8.752, 4.062, 12.083], [4.626, 2.114, 12.262], [10.499, 9.781, 16.58], [7.882, 5.614, 7.398], [3.874, 9.891, 6.423], [2.011, 6.292, 8.888], [2.74, 8.661, 12.223], [6.432, 6.032, 10.168], [5.508, 2.968, 6.255], [3.301, 5.557, 12.011], [10.183, 0.298, 5.788], [0.75, 9.684, 6.351], [4.953, 0.424, 5.72], [7.765, 6.906, 9.733], [9.308, 1.839, 7.736], [2.174, 4.769, 11.205], [0.016, 10.242, 10.598], [2.435, 3.195, 11.368], [0.666, 5.363, 5.279], [6.073, 1.426, 6.402], [3.725, 6.947, 6.585], [9.153, 5.271, 6.554], [5.13, 4.514, 8.393], [2.198, 4.864, 9.563], [9.697, 4.685, 10.94], [10.303, 4.247, 6.095], [4.221, 5.457, 6.128], [0.63, 5.075, 11.651], [1.086, 0.005, 9.357], [9.154, 8.966, 12.664], [6.302, 4.565, 9.507], [3.804, 10.355, 7.987], [9.418, 1.169, 12.517], [2.442, 7.147, 5.649], [4.506, 8.368, 6.348], [0.769, 9.697, 7.985], [0.193, 8.203, 5.886], [8.742, 8.275, 14.089], [5.888, 9.106, 12.462], [7.91, 7.113, 8.049], [4.909, 0.551, 8.936], [4.489, 8.056, 10.436], [7.689, 4.542, 8.619], [4.078, 1.758, 9.689], [3.37, 6.848, 8.181], [2.532, 0.772, 11.681], [9.071, 6.124, 10.348], [10.076, 10.258, 12.196], [0.909, 6.726, 22.282], [0.9, 2.723, 20.714], [0.908, 5.249, 20.898], [4.406, 1.472, 22.294], [9.648, 10.132, 19.158], [6.641, 5.605, 15.215], [2.658, 5.575, 22.714], [0.821, 0.265, 18.146], [5.631, 9.229, 14.893], [3.107, 8.232, 15.726], [6.156, 4.135, 21.188], [6.158, 0.323, 22.721], [0.905, 1.468, 22.294], [7.904, 0.002, 20.9], [6.219, 0.572, 19.303], [5.031, 9.822, 17.469], [7.827, 0.172, 17.135], [3.062, 6.227, 17.726], [6.115, 2.65, 16.444], [6.772, 8.93, 16.686], [7.907, 6.724, 22.285], [4.403, 7.972, 20.707], [0.906, 0.004, 20.893], [9.362, 3.279, 16.593], [2.655, 2.765, 22.668], [7.902, 2.725, 20.708], [0.826, 7.114, 17.012], [1.106, 5.542, 18.494], [6.159, 8.015, 22.662], [7.906, 1.473, 22.292], [4.408, 10.5, 20.905], [2.656, 4.133, 21.192], [9.21, 1.603, 15.384], [8.27, 9.426, 15.141], [2.593, 10.141, 19.176], [10.158, 1.9, 17.98], [6.156, 9.386, 21.19], [9.656, 9.389, 21.178], [8.804, 2.703, 13.599], [3.793, 10.082, 15.874], [5.203, 4.47, 16.254], [4.407, 6.719, 22.289], [2.65, 8.018, 22.659], [9.649, 2.769, 22.67], [7.902, 7.974, 20.7], [4.334, 4.724, 18.156], [2.568, 4.22, 19.09], [9.658, 5.58, 22.712], [4.406, 5.248, 20.899], [2.369, 6.059, 15.072], [9.657, 8.02, 22.649], [4.289, 0.754, 18.787], [4.403, 2.721, 20.709], [2.655, 9.386, 21.184], [4.655, 2.604, 17.928], [3.484, 0.033, 13.893], [0.588, 4.436, 16.958], [7.962, 7.942, 17.971], [7.866, 6.067, 18.47], [9.658, 0.325, 22.71], [6.157, 5.573, 22.713], [9.64, 5.252, 19.052], [6.89, 2.079, 12.965], [8.15, 1.033, 18.898], [2.652, 0.323, 22.713], [6.128, 5.064, 18.988], [7.906, 5.252, 20.897], [0.909, 7.974, 20.696], [6.154, 2.766, 22.663], [9.655, 4.137, 21.193], [9.981, 7.536, 14.889], [6.127, 6.961, 16.504], [0.481, 5.663, 15.271], [8.243, 5.317, 16.633], [5.651, 4.531, 13.098], [9.982, 4.019, 14.676], [4.526, 5.626, 12.884], [4.827, 6.802, 13.92], [2.649, 0.717, 17.009], [3.474, 7.069, 14.694], [5.576, 0.438, 13.548], [0.041, 8.261, 16.256], [7.679, 2.75, 17.739], [2.421, 7.009, 16.518], [5.861, 8.089, 13.77], [7.427, 7.266, 13.982], [7.395, 3.549, 15.102], [5.277, 1.239, 15.355], [9.053, 0.103, 15.999]]}, "structure_after_r2SCAN": {"cell_angstrom": [10.5, 10.5, 28.0], "elements": "O Si O O O Si Si Si Si O O Si O O Si O O Si O O O Si O O O O O Si Si Si O O O O O Si O Si O Si O O O Si Si O O O Si Si O O Si O Si O O O O O O Si O O Si O O O O O O Si Hf O O Hf O Hf O Hf O O Hf O Hf O O O O O Hf Hf Hf O O Hf O O O Hf O Hf O Hf O O O O Hf Hf Hf Hf O Hf O O O Hf O O O O O Hf O Hf O O O O Hf O O O O Hf O O O O O Hf O O Sc O O O Be O O Be Sc Be O Be Be O O O Be", "tags": "00010110100001111010110111100011010001011100000110011110100001100101011122221121112222111111222122112222111122111222211221212211111221112122221111111111111111111", "positions_angstrom": [[9.705, 2.914, 5.361], [5.353, 4.503, 6.772], [2.316, 9.972, 5.886], [6.197, 3.455, 10.633], [0.91, 6.389, 7.702], [5.93, 3.211, 12.216], [5.842, 8.875, 10.843], [0.956, 6.766, 6.103], [2.905, 8.393, 10.63], [6.154, 0.969, 7.968], [7.594, 1.298, 5.799], [10.492, 2.656, 8.512], [0.578, 3.699, 7.416], [7.294, 8.345, 10.335], [3.446, 2.015, 11.12], [1.829, 7.28, 10.163], [2.435, 9.713, 9.833], [9.18, 1.547, 6.138], [5.612, 10.321, 10.174], [6.654, 5.392, 6.393], [9.998, 3.562, 9.773], [2.414, 10.195, 12.754], [1.204, 1.643, 8.89], [0.879, 10.202, 13.201], [8.718, 4.174, 12.009], [4.672, 2.119, 12.218], [10.491, 10.04, 16.511], [7.882, 5.614, 7.398], [3.874, 9.891, 6.423], [2.011, 6.292, 8.888], [2.746, 8.698, 12.222], [6.454, 6.039, 10.164], [5.508, 2.968, 6.255], [3.308, 5.642, 11.987], [10.183, 0.298, 5.788], [0.75, 9.684, 6.351], [4.953, 0.424, 5.72], [7.775, 6.93, 9.722], [9.308, 1.839, 7.736], [2.196, 4.808, 11.206], [0.024, 10.29, 10.569], [2.493, 3.243, 11.394], [0.666, 5.363, 5.279], [6.073, 1.426, 6.402], [3.725, 6.947, 6.585], [9.153, 5.271, 6.554], [5.13, 4.514, 8.393], [2.215, 4.868, 9.56], [9.714, 4.741, 10.892], [10.303, 4.247, 6.095], [4.221, 5.457, 6.128], [0.643, 5.1, 11.623], [1.102, 0.013, 9.346], [9.129, 9.148, 12.606], [6.309, 4.576, 9.498], [3.804, 10.355, 7.987], [9.523, 1.339, 12.455], [2.442, 7.147, 5.649], [4.506, 8.368, 6.348], [0.769, 9.697, 7.985], [0.193, 8.203, 5.886], [8.736, 8.491, 14.046], [5.892, 9.157, 12.436], [7.91, 7.113, 8.049], [4.909, 0.551, 8.936], [4.491, 8.052, 10.435], [7.689, 4.542, 8.619], [4.087, 1.783, 9.655], [3.37, 6.848, 8.181], [2.542, 0.801, 11.604], [9.115, 6.181, 10.292], [10.112, 10.392, 12.161], [0.936, 7.43, 22.248], [0.927, 3.428, 20.68], [0.935, 5.953, 20.864], [4.434, 2.176, 22.26], [9.669, 10.544, 19.082], [6.706, 5.801, 15.188], [2.685, 6.279, 22.68], [0.839, 0.583, 18.032], [5.671, 9.334, 14.867], [3.124, 8.416, 15.547], [6.183, 4.839, 21.154], [6.186, 1.027, 22.686], [0.932, 2.172, 22.26], [7.932, 0.706, 20.866], [6.257, 0.787, 19.172], [5.045, 10.004, 17.397], [7.837, 0.443, 17.062], [3.139, 6.445, 17.498], [6.132, 2.851, 16.318], [6.834, 9.173, 16.654], [7.934, 7.428, 22.251], [4.43, 8.676, 20.672], [0.934, 0.708, 20.858], [9.402, 3.55, 16.491], [2.682, 3.469, 22.634], [7.929, 3.429, 20.674], [0.886, 7.397, 16.911], [1.125, 5.858, 18.367], [6.186, 8.719, 22.628], [7.933, 2.177, 22.258], [4.435, 11.204, 20.871], [2.684, 4.837, 21.158], [9.231, 1.818, 15.321], [8.262, 9.676, 15.057], [2.589, 10.572, 19.108], [10.21, 2.224, 17.86], [6.183, 10.091, 21.156], [9.683, 10.093, 21.144], [8.841, 2.847, 13.543], [3.825, 10.239, 15.788], [5.266, 4.687, 16.176], [4.434, 7.424, 22.255], [2.677, 8.722, 22.625], [9.676, 3.473, 22.636], [7.929, 8.679, 20.665], [4.372, 4.977, 18.086], [2.599, 4.651, 19.053], [9.685, 6.284, 22.678], [4.433, 5.952, 20.865], [2.33, 6.272, 14.901], [9.684, 8.724, 22.615], [4.33, 1.001, 18.643], [4.43, 3.425, 20.675], [2.682, 10.09, 21.15], [4.679, 2.838, 17.82], [3.548, 0.135, 13.798], [0.612, 4.717, 16.848], [8.165, 8.237, 17.836], [7.884, 6.381, 18.298], [9.685, 1.029, 22.676], [6.184, 6.277, 22.679], [9.664, 5.588, 18.948], [6.936, 2.152, 12.944], [8.169, 1.39, 18.797], [2.679, 1.027, 22.679], [6.147, 5.403, 18.918], [7.933, 5.956, 20.863], [0.936, 8.678, 20.662], [6.181, 3.47, 22.629], [9.682, 4.841, 21.159], [9.984, 7.787, 14.838], [6.3, 7.127, 16.578], [0.455, 5.894, 15.153], [8.364, 5.545, 16.498], [5.634, 4.579, 13.013], [10.007, 4.217, 14.561], [4.546, 5.692, 12.854], [4.872, 6.892, 13.88], [2.671, 0.912, 16.848], [3.466, 7.238, 14.53], [5.649, 0.514, 13.501], [0.049, 8.517, 16.194], [7.682, 3.041, 17.613], [2.435, 7.215, 16.342], [5.887, 8.195, 13.746], [7.453, 7.446, 13.951], [7.416, 3.771, 14.998], [5.325, 1.374, 15.275], [9.072, 0.337, 15.94]]}, "run_times": ["melt and quench of 2 cells with the learned potential PET-MAD, 64 runs (161 atoms): 1,920 to 4,810 s each on 4 vCPUs (AMD EPYC, Intel Xeon).", "r²SCAN relaxation, 128 runs (161 atoms): 111 to 1,269 s each on 16 vCPUs (AMD EPYC, Intel Xeon).", "HSE06 single point, 4 runs (161 atoms): 605 to 812 s each on 16 vCPUs (AMD EPYC, Intel Xeon)."]}